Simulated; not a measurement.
{"film": "amorphous In–W oxide (In:W = 14:1)", "defect": "a proton", "series": "Protons in whole cells of amorphous oxides, from film to film", "method": "Plane-wave PAW DFT in our DFT code, at the one k-point (¼, ¼, ¼) and at the film's own fixed lattice. r²SCAN found the structures, with the middle of a smooth cutoff at 330 eV in the searches and then at 540 eV. HSE06, DD-PBE0 and HISS are single points at those structures, at 510 eV. DD-PBE0 has 1/ε∞ = 0.24 of exact exchange, by the film's calculated ε∞, and HISS is a double range-separated hybrid. An even number of electrons was relaxed without spin, and then tested for a lower magnetic state in r²SCAN, but in the hybrids' single points only where W has about a fifth or more of r²SCAN's highest filled level. \"HSE06, relaxed\" has each structure converged again in HSE06. The search alone was at the k-point (½, ½, ½). A site is named by the metals about its O in the perfect film. The proton was relaxed from three starts on every O, and from more on the lower ones, with no anneal of the film. The hydride was relaxed in holes throughout the cell, and again about the lowest. No search was made for single electrons on one or two W ions, which r²SCAN may not hold. A minimum or a hop wasn't kept if its atoms that move over 0.5 Å are 20 or more, and form a chain across the cell, and so join their own images. A glass can relax for good when it's disturbed. So at low or limiting minima the defect was undone and the film relaxed, and any gain of over 0.05 eV was added back there, and at each minimum that is nearer to that film than to the first. That test can miss a gain, so a low site may still owe some of its depth to one. It can also find a gain that a form hadn't taken, which puts that form too high. At −1, H was also searched throughout the cell as a hydroxyl beside two electrons that metals trap, mostly by drawing two metals together as the O between them made way, or by making room for a lone pair on any Sn, Sb or Ge. That search was at (¼, ¼, ¼), and passed over any form whose undoing left the glass itself lower. Each such form has its own correction for images. It had no hops, so how fast it arises is unknown. Hops between those minima were then tried in rounds, the likeliest to carry the flow first, by nudged elastic bands or from guessed saddles, and each saddle was converged and relaxed down both sides. It gets the lesser of their gains, and lies no lower than either. A converged elastic band also joins its own ends, at its top, and a low one that failed to was run longer, with twice the images. A band can step over a narrow saddle or a gain, or pass through a minimum or a hop that spans the cell, and so may join its ends too low. The search paired only minima whose O lie within 3.5 Å in the perfect film, and tried at most two hops between two O. But the film can shift two O together, so a last stage also allowed pairs whose O lie further apart, and any hop that was guessed to be low. It tried those that were likely to lower the way across, in up to six rounds. The long-range barrier is the top of the lowest way that was found from a site to its own periodic image, over the cell's lowest site, without the zero-point energy. The diffusivity D is that of one defect in equilibrium on the whole periodic network, as the mean of three axes. The search aims at the lowest way in any direction, so D is often that of one channel, which repeats from cell to cell. Rates are from harmonic transition-state theory with quantum modes and no thermal expansion, times Skodje and Truhlar's tunnelling factor for a parabolic barrier. A prefactor is one saddle's rate divided by exp(−barrier/kT), so it includes the zero-point energy, which the barrier leaves out. Every method's rate has r²SCAN's prefactor, in which any other mode within 15 cm⁻¹ of zero counts as 15. The modes are the whole cell's, at the search's settings. A site's share of the time includes its vibrations' free energy, and a rate from the lowest site counts only for that site's share. Only the sites and saddles that matter most were converged at 540 eV, and have their own hybrids and modes. The rest keep the search's energies, moved as those moved on average, though a hybrid can reorder them by a few tenths of an eV. A step's free energy is never taken as lower than that of either end. Where unconverged minima more than halved D in that way, the weightiest were converged too. A missed hop would make D too low, and a missed deeper site too high. A real film also has rarer and deeper sites than one cell, and other defects that trap, so fewer defects should move more slowly there. A formation energy has the Fermi level at the same method's conduction edge, with the atoms at rest, counts O from ½O₂ and H from ½H₂, and has Kumagai and Oba's correction for a charge's images, as the mean over the cell's converged structures at that charge. The level is the Fermi level at which the lowest forms that were found at the two charges tie, wherever they lie in the cell. It's counted from that edge, so one in the gap is negative. D at the edge is for the Fermi level at the conduction edge, if the proton freely becomes the cell's lowest hydride or, where that was searched, its lowest hydroxyl beside two trapped electrons, which are assumed not to move. It counts H's own three modes in each. A hydride can in fact hop, which may raise it by several decades where the (+1/−1) level is in the gap, while a lower form at −1 would lower it. A metal counts as bonded to O and to H within 2.65 and 2.45 Å for In and 2.55 and 2.25 Å for W. A bond to O is broken or made if it passes that by 0.15 Å on both sides.", "film's_making": "The film is modelled by 6 cubic and periodic cells of 156 atoms, with no surface and no hydrogen of their own. They're fully oxidised (In at +3, W at +6), so no cation dopes them, and they have no carriers. A learned potential cooled each from a melt, at 30 K/ps from 1,900 to 700 K, at no pressure. Its cations began mixed at random, and cells so small can't show whether they would separate. 1 more of this film's cells was dropped for beginning to crystallise. r²SCAN relaxed the cells to zero pressure, though a cube keeps a shear stress, mostly of 1 to 2 GPa, and aged them: it put a vacancy (neutral, and +2) or a proton at each O, or a hydride beside each metal atom, relaxed, undid that and relaxed again, and kept forms that were over 0.04 eV lower with no O–O or metal–metal bond. A wider search can still find lower ones. A sputtered or ALD film isn't made so, and its structure may differ.", "known_errors": "The following tests are of the same methods in amorphous In–Ga–Zn oxides, and not in this film. In six cells of different compositions, r²SCAN's search went on with more starts at every O and about 70% more hops, but within its limits on which minima it pairs. That moved the barrier by at most 0.04 eV (3%), and D at 300 °C by at most 0.4 of a decade. An anneal by a learned potential, of 32 ps at up to 900 K, then led to a deeper site in two, by 0.12 and 0.18 eV (9 and 15% of the barrier, and about a decade in D), or in all six, by up to 0.5, if changes that span the cell count. In 14 cells the lowest site and the two weightiest saddles were converged again in a cell eight times as large, in r²SCAN at the lower cutoff and with no new search. The heights of 27 saddles moved by 0.12 eV (root mean square; 9% of the mean barrier), and by up to 0.3, while 1 didn't converge. None of those cells was of lowered density. Some of a site's depth in a hybrid may be a gain of the film's that r²SCAN lacks. The remaining tests were of single hops in such films. At the full cutoff and with opposite finite differences, 12 hops' r²SCAN prefactors moved by 0.08 of a decade (root mean square; 20%), but the harmonic approximation itself wasn't tested. At the same structures, 31 r²SCAN barriers differed in VASP by 0.05 eV (root mean square; 6%). Against the RPA at the same structures, 36 barriers of defects with H were on average 12% lower in r²SCAN, and 7 to 8% in HSE06 and DD-PBE0, while HISS's scattered by 12%. For 24 of bare vacancies, the root mean square difference was 5% in HSE06 and DD-PBE0, 10% in r²SCAN and 14% in HISS.", "lab_check": "Nothing that this method gives for defects in this film has been checked against measurements. Against six measured amorphous oxides with Sn or Mg, HSE06's gaps were on average 31% too narrow, and HISS's and DD-PBE0's 12 and 15% off (root mean squares). What follows is of the same method in oxides of In, Ga and Zn alone. For H⁺ in crystalline In₂O₃, HSE06's diffusivity at 450 °C was 6 times the measured one, within our bar of 30 times, but its activation energy was 44% (0.21 eV) too high, which misses our bar of 25%. In amorphous InGaZnO₄, HSE06's diffusivity (a geometric mean of eight cells) was off from four measured ones by a factor of 12 (from the logarithms' root mean square), within the bar of 30, being about 12 times too low at 100 °C and 19 times too high at 400. Its activation energy was 54% (0.44 eV) over the slope through those four, which misses the bar of 25%, and the other methods' were 46 to 68% over. The search was widened after the first comparison, in which HSE06 had a factor of 14 and 61%. The four are from one study, by way of a later paper's figure, of films rich in H whose ratio we took to be 1:1:1, and don't lie on one line: deuterium's slope up to 200 °C is 0.89 eV, and H's from 300 °C is 1.29. In crystalline ZnO, where we set no bar as measured slopes disagree, HSE06's diffusivity at 300 °C was about 85 times two measured ones, which traps may lower. Models of films' anneals and transistors' drift that were built on like calculations have missed their tests against measurements.", "cell": {"name": "cell 1", "atoms": "In56 W4 O96", "side_Å": 12.72, "film's_density_g/cm³": 7.04, "defects_per_cm³": "5e+20"}, "search": "432 relaxations and 371 tried hops (11 of them in the last stage) gave 288 minima and 297 saddles that were kept. Of those, 7 sites and 12 tops were converged at 540 eV and kept, which in r²SCAN at 300 °C have 97% of the defect's time and 91% of the resistance. The main ones are given.", "lowest_sites": [{"site": "O 109 (In3)", "hydrogen": [{"nearest_O_Å": 0.994, "next_O_Å": 1.76, "between_those_O_Å": 2.71, "nearest_O's_metals": "In at 2.24 Å (6 O), In at 2.27 Å (6 O), In at 2.28 Å (5 O)", "Bader_charge_e": 0.63}], "film's_change": {"furthest_move": "In by 1.34 Å", "move_over_0.5_Å": "4 In and 11 O", "bonds_broken": "9 In–O and 1 W–O", "bonds_made": "11 In–O"}, "over_the_lowest_eV": {"r²SCAN": 0.0, "HSE06": 0.0, "DD-PBE0": 0.0, "HISS": 0.07, "HSE06, relaxed": 0.0}, "share_of_the_defect's_time_in_r²SCAN": {"100 °C": "13%", "400 °C": "6%"}}, {"site": "O 94 (InW)", "hydrogen": [{"nearest_O_Å": 0.965, "next_O_Å": 2.35, "between_those_O_Å": 2.7, "nearest_O's_metals": "W at 2.08 Å (6 O), In at 2.21 Å (5 O)", "Bader_charge_e": 0.59}], "film's_change": {"furthest_move": "O by 0.16 Å"}, "over_the_lowest_eV": {"r²SCAN": 0.05, "HSE06": 0.11, "DD-PBE0": 0.1, "HISS": 0.25, "HSE06, relaxed": 0.09}, "share_of_the_defect's_time_in_r²SCAN": {"100 °C": "80%", "400 °C": "67%"}}, {"site": "O 74 (In4)", "hydrogen": [{"nearest_O_Å": 0.978, "next_O_Å": 1.85, "between_those_O_Å": 2.8, "nearest_O's_metals": "In at 2.20 Å (6 O), In at 2.29 Å (6 O), In at 2.34 Å (6 O)", "Bader_charge_e": 0.62}], "film's_change": {"furthest_move": "O by 0.69 Å", "move_over_0.5_Å": "4 O and 1 In", "bonds_broken": "3 In–O and 1 W–O", "bonds_made": "3 In–O"}, "over_the_lowest_eV": {"r²SCAN": 0.12, "HSE06": 0.03, "DD-PBE0": 0.04, "HISS": 0.0, "HSE06, relaxed": 0.03}, "share_of_the_defect's_time_in_r²SCAN": {"100 °C": "1%", "400 °C": "2%"}}], "lowest_way_across_in_r²SCAN": {"steps": 13, "sites": "O 87 (In3), O 92 (InW), O 74 (In4), O 91 (InW), O 131 (In2W), O 112 (In3), O 61 (In4), O 88 (In3), O 87 (In3)"}, "limiting_steps": [{"step": "the proton moves to another O", "top": "a saddle", "sites": ["In3", "In3"], "H_moves_Å": 2.79, "film's_change": {"furthest_move": "O by 0.38 Å"}, "hydrogen": [{"nearest_O_Å": 1.19, "next_O_Å": 1.32, "between_those_O_Å": 2.51, "nearest_O's_metals": "In at 2.12 Å (5 O), In at 2.22 Å (6 O), In at 2.30 Å (5 O)", "Bader_charge_e": 0.59}], "atoms_within_3.5_Å_of_the_moving_H_xyz": "H 0.00 0.00 0.00; O 1.02 -0.58 -0.20; O -1.12 0.66 0.23; In -0.32 0.88 2.14; In 0.53 -0.91 -2.24; O 0.01 -1.39 2.23; In -1.46 1.67 -1.61; O 1.74 1.42 1.61; O 0.55 2.34 -1.45; In 0.76 -2.64 0.60; In 3.00 -0.06 0.85; O -1.14 0.06 -2.98; O -2.42 -2.06 0.54; O -0.10 -2.90 -1.46; In 2.13 2.66 -0.16", "imaginary_wavenumber_cm⁻¹": 1018, "over_the_lowest_site_eV": {"r²SCAN": 1.47, "HSE06": 1.58, "DD-PBE0": 1.57, "HISS": 1.84, "HSE06, relaxed": 1.56}, "prefactor_from_r²SCAN's_lowest_site_THz": {"100 °C": 15000.0, "200 °C": 4700.0, "300 °C": 2500.0, "400 °C": 1600.0}, "share_of_the_network's_resistance_in_r²SCAN": {"100 °C": "68%", "400 °C": "38%"}}, {"step": "the proton turns on its O", "top": "a saddle", "sites": ["In2W"], "H_moves_Å": 2.34, "film's_change": {"furthest_move": "O by 0.40 Å"}, "hydrogen": [{"nearest_O_Å": 0.969, "next_O_Å": 1.9, "between_those_O_Å": 2.76, "nearest_O's_metals": "In at 2.11 Å (6 O), In at 2.15 Å (6 O)", "Bader_charge_e": 0.57}], "atoms_within_3.5_Å_of_the_moving_H_xyz": "H 0.00 0.00 0.00; O -0.25 -0.93 -0.04; O 0.12 1.56 1.07; W -1.45 1.73 0.19; In 1.82 -1.44 -0.27; O -0.76 1.69 -1.43; O -2.17 0.32 1.52; O 2.06 -0.47 1.77; In -1.28 -1.78 -1.68; O 2.71 0.61 -0.90; In 0.96 0.99 2.91; O 0.94 -2.29 -2.09; O -0.81 -0.36 -3.24; O -3.19 1.18 -0.58", "imaginary_wavenumber_cm⁻¹": 377, "over_the_lowest_site_eV": {"r²SCAN": 1.28, "HSE06": 1.28, "DD-PBE0": 1.28, "HISS": 1.46, "HSE06, relaxed": 1.25}, "prefactor_from_r²SCAN's_lowest_site_THz": {"100 °C": 310.0, "200 °C": 310.0, "300 °C": 320.0, "400 °C": 330.0}, "share_of_the_network's_resistance_in_r²SCAN": {"100 °C": "12%", "400 °C": "14%"}}, {"step": "the proton turns on its O", "top": "a shallow minimum, from which the path falls with no saddle", "sites": ["In3"], "H_moves_Å": 2.24, "film's_change": {"furthest_move": "O by 0.64 Å", "move_over_0.5_Å": "1 O", "bonds_broken": "1 In–O"}, "hydrogen": [{"nearest_O_Å": 0.993, "next_O_Å": 1.72, "between_those_O_Å": 2.6, "nearest_O's_metals": "In at 2.14 Å (6 O), In at 2.20 Å (6 O)", "Bader_charge_e": 0.59}], "atoms_within_3.5_Å_of_the_moving_H_xyz": "H 0.00 0.00 0.00; O -0.88 -0.26 0.38; O 0.81 0.82 -1.26; In -1.29 0.36 -1.69; In 0.08 -0.56 2.28; O 1.71 -2.06 -0.04; O 2.10 0.06 1.73; In 2.48 1.27 -0.04; In 0.94 -2.13 -1.95; O -0.17 1.70 2.57; O -1.83 2.32 -1.01; In -1.20 2.75 0.93; O -0.76 -1.31 -2.87; O 1.23 2.96 0.61", "over_the_lowest_site_eV": {"r²SCAN": 1.32, "HSE06": 1.35, "DD-PBE0": 1.34, "HISS": 1.49, "HSE06, relaxed": 1.32}, "share_of_the_network's_resistance_in_r²SCAN": {"100 °C": "9%", "400 °C": "11%"}}, {"step": "the proton moves to another O", "top": "a saddle", "sites": ["In3", "In3"], "H_moves_Å": 1.94, "film's_change": {"furthest_move": "O by 0.54 Å", "move_over_0.5_Å": "1 O", "bonds_broken": "1 In–O", "bonds_made": "1 In–O"}, "hydrogen": [{"nearest_O_Å": 1.196, "next_O_Å": 1.25, "between_those_O_Å": 2.41, "nearest_O's_metals": "In at 2.13 Å (6 O), In at 2.17 Å (6 O)", "Bader_charge_e": 0.59}], "atoms_within_3.5_Å_of_the_moving_H_xyz": "H 0.00 0.00 0.00; O -0.98 -0.35 0.59; O 0.74 0.34 -0.95; In -1.42 -0.07 -1.52; In 0.04 -0.92 2.37; In 2.48 0.89 0.16; In -1.25 2.30 1.10; O 2.09 -0.33 1.90; O -1.89 1.94 -0.88; O 1.20 2.56 0.78; O 1.67 -2.45 0.15; O -0.19 1.34 2.78; In 0.89 -2.49 -1.75; O -0.81 -1.70 -2.69; In 1.31 1.05 -3.04", "imaginary_wavenumber_cm⁻¹": 957, "over_the_lowest_site_eV": {"r²SCAN": 1.46, "HSE06": 1.53, "DD-PBE0": 1.53, "HISS": 1.73, "HSE06, relaxed": 1.5}, "prefactor_from_r²SCAN's_lowest_site_THz": {"100 °C": 48000.0, "200 °C": 21000.0, "300 °C": 12000.0, "400 °C": 8700.0}, "share_of_the_network's_resistance_in_r²SCAN": {"100 °C": "7%", "400 °C": "7%"}, "sets_the_barrier_in": ["r²SCAN"]}, {"step": "the proton moves to another O", "top": "a saddle", "sites": ["InW", "In2W"], "H_moves_Å": 1.71, "film's_change": {"furthest_move": "O by 0.75 Å", "move_over_0.5_Å": "2 O and 1 In", "bonds_broken": "1 In–O", "bonds_made": "3 In–O"}, "hydrogen": [{"nearest_O_Å": 1.146, "next_O_Å": 1.31, "between_those_O_Å": 2.34, "nearest_O's_metals": "W at 1.89 Å (6 O), In at 2.35 Å (6 O)", "Bader_charge_e": 0.61}], "atoms_within_3.5_Å_of_the_moving_H_xyz": "H 0.00 0.00 0.00; O -0.24 1.10 -0.22; O -0.20 -0.97 0.86; W -1.09 1.02 1.47; O -0.72 -0.86 -2.02; In -1.20 -2.29 -0.41; In 1.80 -1.76 1.04; O 0.37 1.19 2.48; In 0.14 1.11 -2.54; O 2.86 0.18 0.40; O -2.88 0.55 0.63; O 1.05 -2.76 -0.79; O -1.87 -0.21 2.83", "imaginary_wavenumber_cm⁻¹": 940, "over_the_lowest_site_eV": {"r²SCAN": 1.29, "HSE06": 1.35, "DD-PBE0": 1.35, "HISS": 1.62, "HSE06, relaxed": 1.32}, "prefactor_from_r²SCAN's_lowest_site_THz": {"100 °C": 6000.0, "200 °C": 2300.0, "300 °C": 1300.0, "400 °C": 880.0}, "share_of_the_network's_resistance_in_r²SCAN": {"100 °C": "1%", "400 °C": "6%"}, "sets_the_barrier_in": ["HISS"]}, {"step": "the proton turns on its O", "top": "a saddle", "sites": ["In4"], "H_moves_Å": 2.15, "film's_change": {"furthest_move": "O by 0.69 Å", "move_over_0.5_Å": "2 O and 2 In", "bonds_broken": "4 In–O and 1 W–O", "bonds_made": "5 In–O"}, "hydrogen": [{"nearest_O_Å": 0.98, "next_O_Å": 1.89, "between_those_O_Å": 2.74, "nearest_O's_metals": "In at 2.19 Å (6 O), In at 2.25 Å (7 O), In at 2.42 Å (6 O)", "Bader_charge_e": 0.58}], "atoms_within_3.5_Å_of_the_moving_H_xyz": "H 0.00 0.00 0.00; O 0.16 -0.87 -0.42; O 0.80 1.36 1.03; In 2.30 -0.28 -0.08; O -2.00 1.39 -0.36; In -1.34 1.22 1.68; In -0.08 -2.31 1.23; In -1.52 0.25 -2.17; O -1.26 -0.93 2.26; O 1.89 -1.25 1.81; O 2.39 1.12 -1.64; O 0.36 -0.48 -3.08; O -2.64 -1.38 -1.27; In 1.09 2.63 -1.56; In 0.74 -2.40 -2.20; In 1.66 0.85 2.89; O -0.62 2.07 -2.72", "imaginary_wavenumber_cm⁻¹": 63, "over_the_lowest_site_eV": {"r²SCAN": 1.52, "HSE06": 1.45, "DD-PBE0": 1.45, "HISS": 1.52, "HSE06, relaxed": 1.44}, "prefactor_from_r²SCAN's_lowest_site_THz": {"100 °C": 23.0, "200 °C": 24.0, "300 °C": 24.0, "400 °C": 24.0}, "share_of_the_network's_resistance_in_r²SCAN": {"100 °C": "0%", "400 °C": "0%"}, "sets_the_barrier_in": ["HSE06", "DD-PBE0", "HSE06, relaxed"]}], "long-range_barrier_eV": {"r²SCAN": 1.46, "HSE06": 1.45, "DD-PBE0": 1.45, "HISS": 1.62, "HSE06, relaxed": 1.44}, "its_range_across_methods": {"eV": 0.18, "percent_of_their_mean": 12}, "that_barrier_plus_the_lowest_site's_formation_energy_eV": {"r²SCAN": -0.12, "HSE06": -0.1, "DD-PBE0": 0.18, "HISS": 0.22, "HSE06, relaxed": -0.07}, "level_(+1/−1)_between_the_lowest_forms,_with_H⁻_alone_at_−1,_from_the_conduction_edge_eV": {"r²SCAN": 1.36, "HSE06": 1.36, "DD-PBE0": 1.07, "HISS": 1.13, "HSE06, relaxed": 1.32}, "that_level_with_the_lower_of_H⁻_and_a_hydroxyl_beside_two_trapped_electrons_eV": {"r²SCAN": 1.07, "HSE06": 0.97, "DD-PBE0": 0.69, "HISS": 0.71, "HSE06, relaxed": 0.93}, "methods_agree_on_that_one's_sign": true, "diffusivity": {"100 °C": {"log10_of_D_in_cm²/s": {"r²SCAN": -18.9, "HSE06": -19.1, "DD-PBE0": -19.1, "HISS": -21.6, "HSE06, relaxed": -19.0}, "range_in_decades": 2.7, "log10_of_D_at_the_edge": "the same", "proton's_over_deuteron's_in_r²SCAN": 2.8}, "200 °C": {"log10_of_D_in_cm²/s": {"r²SCAN": -15.3, "HSE06": -15.4, "DD-PBE0": -15.4, "HISS": -17.3, "HSE06, relaxed": -15.4}, "range_in_decades": 2.1, "log10_of_D_at_the_edge": "the same", "proton's_over_deuteron's_in_r²SCAN": 2.1}, "300 °C": {"log10_of_D_in_cm²/s": {"r²SCAN": -12.9, "HSE06": -13.1, "DD-PBE0": -13.1, "HISS": -14.6, "HSE06, relaxed": -13.1}, "range_in_decades": 1.7, "log10_of_D_at_the_edge": "the same", "proton's_over_deuteron's_in_r²SCAN": 1.8}, "400 °C": {"log10_of_D_in_cm²/s": {"r²SCAN": -11.3, "HSE06": -11.4, "DD-PBE0": -11.4, "HISS": -12.7, "HSE06, relaxed": -11.4}, "range_in_decades": 1.4, "log10_of_D_at_the_edge": "the same", "proton's_over_deuteron's_in_r²SCAN": 1.7}}, "Arrhenius_fit_of_D": {"activation_energy_eV": {"r²SCAN": 1.26, "HSE06": 1.27, "DD-PBE0": 1.27, "HISS": 1.48, "HSE06, relaxed": 1.26}, "log10_of_D0_in_cm²/s": {"r²SCAN": -1.8, "HSE06": -1.9, "DD-PBE0": -1.9, "HISS": -1.6, "HSE06, relaxed": -2.0}}, "notes": ["The defect was undone at 30 minima of charge +1, and the film gained under 0.05 eV at each.", "At 1 of the converged sites and tops the run in relaxed HSE06 failed or moved away, so the HSE06 single point stands in, plus the others' mean change on relaxing."], "run_times": ["rough r²SCAN relaxations of a search, in our DFT code, 36 runs (156 atoms): 34 to 294 s each on 4 vCPUs (AMD EPYC, AMD EPYC 9755, Intel Xeon).", "rough r²SCAN searches for saddles, from guesses or nudged elastic bands, with their descents, in our DFT code, 370 runs (157 atoms): 101 to 2,259 s each on 4 vCPUs (AMD EPYC, Intel Xeon).", "r²SCAN relaxation and single point, in our DFT code, 8 runs (157 atoms): 257 to 709 s each on 8 vCPUs (AMD EPYC, Intel Xeon).", "single points in HSE06, DD-PBE0, HISS, with the search for lower states, in our DFT code, 19 runs (157 atoms): 42 to 67 s each on one H100.", "HSE06 relaxation and single point, in our DFT code, 8 runs (157 atoms): 25 to 41 s each on one H100.", "the whole cell's rough r²SCAN force constants, by finite differences, in our DFT code, 18 runs (157 atoms): 114 to 188 s each on one H100.", "r²SCAN saddle search and single point, in our DFT code, 11 runs (157 atoms): 363 to 710 s each on 8 vCPUs (Intel Xeon).", "HSE06 saddle search and single point, in our DFT code, 10 runs (157 atoms): 30 to 56 s each on one H100.", "the molecule H₂ in each method, in our DFT code (2 atoms): 312 s on 8 vCPUs (Intel Xeon)."]}